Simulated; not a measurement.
{"formula": "Ce2H4S", "space_group": "R-3m", "property": "magnetic ordering temperature, exchange couplings and magnons", "method": {"name": "r²SCAN linear response, with a classical Monte Carlo", "program": "The DFT code and UppASD 6.0.2", "known_error": "Our tests had too few crystals with such spins to give its error."}, "notes": ["These values belong to the calculated collinear order, which may well not be the real one, and another order would have others.", "The spins are turned slightly, with all the electrons free to relax, and the energy is mapped on E = −Σ J e·e over pairs of unit vectors, so a positive J favours parallel spins.", "The response is on a k-mesh of 162 points, with 152 empty bands and a smearing of 0.05 eV.", "The Curie–Weiss temperature is much rougher than an ordering temperature, and can have the wrong sign where couplings compete.", "With the same couplings, quantum spins S would have mean-field and Curie–Weiss temperatures (S + 1)/S times as large as these classical ones.", "The remaining notes are on the crystal's structure and ground state.", "r²SCAN leaves the 4f electron of trivalent Ce at the Fermi level, which can make an insulator a metal. A partly filled 4f shell has several states in r²SCAN, and a calculation can end in one that is up to 0.1 eV per atom above the lowest.", "Beside the open 4f shell of trivalent Ce, Eu or Yb, the gap in r²SCAN usually opens at the 4f levels, and was 4 to 8 times too narrow in our tests on five oxides.", "r²SCAN can choose the wrong magnetic order, or give one to a crystal that really has none."], "caution": "Some of these results are doubtful; see the notes after them.", "structure": {"cell": {"a": 3.945, "c": 21.791}, "sites": [["Ce", "6c", 0, 0, 0.2453], ["H", "6c", 0, 0, 0.1358], ["H", "6c", 0, 0, 0.4317], ["S", "3a", 0, 0, 0]], "relaxed_in": "r²SCAN", "starting_structure": "a calculated one, made by putting other elements into a structure from the Materials Project or the Crystallography Open Database and relaxing it with the learned potential PET-OMat"}, "values": {"curie_temperature_K": null}, "ground_state": {"method": "r²SCAN", "program": "dft", "energy_above_hull_meV_per_atom": 0, "magnetic_order": "ferromagnetic", "kind_of_order_is_decided_in_this_method": false}, "notes_on_the_results": {"notes": ["Because of the f moments of Ce, none of the figures below is given as a value.", "In this calculation it is an insulator, with a gap of 0.50 eV. That is judged on a k-mesh, between whose points so narrow a gap may close. Its spins are Ce 1.00 μB, with what they induce around them. Spin–orbit coupling is left out, and the functional describes the f moments of Ce badly, so what follows may be far from the truth.", "The chief couplings in meV, each with the first atom's number of such neighbours: Ce–Ce +0.39 (4 at 3.94 Å), +0.28 (2 at 3.94 Å), +0.84 (2 at 4.11 Å), +0.08 (1 at 4.11 Å), +0.19 (2 at 4.46 Å), −0.02 (1 at 4.46 Å), −0.19 (1 at 5.70 Å), 0.00 (2 at 5.70 Å), +0.06 (2 at 5.96 Å), −0.06 (1 at 5.96 Å), +0.01 (6 at 6.83 Å).", "All of one atom's couplings add up to: Ce +4.29 meV. The model fades them out between 7 and 14 Å, and each sum is of the faded ones, though the chief couplings are given whole. Pairs that the crystal's symmetry relates have different couplings in this order, which no Heisenberg model on a rigid lattice would give. One cause may be that the order strains the cell, so that the pairs' lengths differ from those listed by up to 0.05 Å. The couplings are therefore averaged for all but the magnons, and then add up to: Ce +4.29 meV.", "In the model this order is stable against every small turn, so no spiral, canting or other order lies lower.", "In a classical Monte Carlo (UppASD) it orders at 13 K, against 17 K in mean field. The Curie–Weiss temperature is +17 K for these classical spins.", "Magnons, by UppASD's linear spin-wave theory without anisotropy: their band is 15 meV wide, and the stiffness D of ħω = Dq² is 22 meV Å², the geometric mean of three principal values that run from 18 to 27. That is an exchange stiffness A of 0.18 pJ/m.", "In our tests this response put near neighbours' couplings up to about 4 meV too far in favour of the order that it started from. With couplings as weak as these, that can decide whether the order is stable, and raise its temperature and its magnons' energies and speeds.", "The remaining notes are on the crystal's structure and ground state.", "The magnetic order is undecided, since an order that lay near or below parallel spins in rougher runs has no final run on this structure.", "A distortion to a lower symmetry strains the crystal by up to 0.7% and shifts atoms by up to 0.02 Å, which is averaged out in the structure that is given."]}, "run_times": {"this_property": ["r²SCAN single point (14 atoms, 80 k-points, spin-polarised, light settings): 94 s on 4 vCPUs (Intel Xeon).", "r²SCAN single point with exchange couplings (14 atoms, 162 k-points, spin-polarised): 6.0 min on 16 vCPUs (Intel Xeon).", "UppASD, classical Heisenberg Monte Carlo temperature scan with the model's ground state and spin waves (4 spins and 448 couplings per cell, supercells of some thousands of spins): 34 s on 16 vCPUs (AMD EPYC).", "Together these used 1.9 vCPU-hours."]}}